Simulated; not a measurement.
{"formula": "Ba2InGaO5", "space_group": "Imma", "property": "doping limits", "method": {"name": "r²SCAN supercells of the charged native defects, at one k-point, corrected for their size, and set against HSE06's band edges", "program": "VASP 6.6.1, with our DFT code for the band edges and the permittivity, and pydefect 0.10.1 for the correction", "known_error": "Where two crystals' limits differed by 0.75 eV or more, the one with the lower value had reached the higher measured carrier density in 26 of 26 p-type pairs, mostly against three oxides, and 36 of 47 n-type ones, and in wide gaps the limits can be too hopeful by 0.7 eV or more."}, "notes": ["The limits are from vacancies of Ba, In, Ga and O; interstitial Ba, In, Ga and O; the antisites O on Ba, O on Ga, O on In, Ba on O, Ga on O, Ga on Ba, In on O, In on Ba, Ba on In, Ga on In and In on Ga. Net charges are in brackets, with any spin. With its electrons paired, each is taken at its usual charges, or, if it has none, at growing charges of both signs, up to one that is too great for it, and beyond 4 only as far as its ions' full charges lead. Unpaired electrons are tried where one of those states has a level for them. A listed state needn't be the defect's stable one anywhere in the gap, and at a high charge may include carriers that the host traps beside it. The supercell has 90 atoms, and its images lie 12.2 Å apart. There, at one mean-value k-point, away from Γ, VASP relaxed 162 defect structures with PBEsol, and then, with r²SCAN, each defect's best at each charge that it held. A relaxation stops, often at its first step in the second functional, once it is predicted to gain under 4 meV more in the first or 8 meV in the second, and that gain is counted. One that runs out of steps may have up to 50 meV left. The size correction (after Kumagai and Oba) uses a static permittivity of 14.2 to 20.0 by axis.", "A limit is the Fermi level at which the first of these native defects costs nothing, and says nothing of whether a dopant dissolves or is shallow.", "The remaining notes are on the crystal's structure and ground state.", "The gap of an oxide of Zn, Cd, In or tetravalent Sn in r²SCAN is often half the real one."], "caution": "Some of these results are doubtful; see the notes after them.", "structure": {"cell": {"a": 5.939, "b": 15.535, "c": 6.136}, "sites": [["Ba", "8h", 0, 0.1191, 0.5057], ["In", "4a", 0, 0, 0], ["Ga", "4e", 0, 0.25, 0.0651], ["O", "4c", 0.25, 0.25, 0.25], ["O", "8g", 0.25, 0.0113, 0.25], ["O", "8h", 0, 0.1459, 0.9296]], "relaxed_in": "r²SCAN", "starting_structure": "a calculated one from the Materials Project"}, "values": {"host_band_gap_eV": 2.91, "p_type_limit_above_valence_band_eV": 0.3, "n_type_limit_below_conduction_band_eV": 0.02, "growth_for_these_limits": "the best for each doping"}, "ground_state": {"method": "r²SCAN", "program": "our DFT code", "energy_above_hull_meV_per_atom": 0, "magnetic_order": "none"}, "notes_on_the_results": {"notes": ["Aligned by the mean electrostatic potential, HSE06's valence-band top lies 0.60 eV below r²SCAN's, and its conduction-band bottom 0.23 eV above r²SCAN's, whose gap is 2.08 eV with the supercell's settings. The chemical potentials are bounded by the crystal's competing phases, calculated in our DFT code with r²SCAN at 0 K, and by O₂ at 1000 K and 1 bar, with free energies from CODATA and the NIST-JANAF tables. Any lower form of its own formula is ignored.", "p-type limit: 0.30 eV, counted from the valence-band top into the gap. With the Fermi level there, the O vacancy (2+) costs nothing. This is in the growth that favours p-type doping most, with chemical potentials, counted from the elements at 0 K, of −4.43 eV for Ba, −3.33 eV for In, −4.56 eV for Ga and −1.10 eV for O, in equilibrium with O₂ gas at 1000 K and 1 bar, solid Ba₄Ga₂O₇ from the Materials Project and solid Ba₃In₂O₆ from the Materials Project.", "In that growth, with the Fermi level at the valence-band top, the formation energies, in the order in which the donors would pin it, are −0.60 eV for the O vacancy (2+), 2.04 eV for Ba on O (4+), 2.60 eV for In on O (5+), 3.42 eV for Ga on O (5+), 2.56 eV for interstitial Ga (3+), 2.57 eV for interstitial In (3+), 3.87 eV for In on O (4+, spin 1/2), 4.64 eV for Ga on O (4+, spin 1/2), 1.35 eV for the O vacancy (+, spin 1/2), 1.35 eV for In on Ba (+), 4.33 eV for In on O (3+), 2.98 eV for interstitial Ba (2+), 4.94 eV for Ga on O (3+), 5.65 eV for Ba on O (3+, spin 1/2), 4.26 eV for interstitial In (2+, spin 1/2), 4.40 eV for interstitial Ga (2+, spin 1/2), 2.84 eV for Ga on Ba (+), 6.12 eV for O on In (2+, spin 1/2), 6.48 eV for In on O (2+, spin 1/2), 7.08 eV for Ba on O (2+), 7.09 eV for Ga on O (2+, spin 1/2), 3.93 eV for O on Ga (+), 5.41 eV for interstitial In (+), 5.53 eV for interstitial Ga (+), 6.69 eV for O on In (+), 8.49 eV for In on O (+), 8.92 eV for Ga on O (+) and 9.59 eV for Ba on O (+, spin 1/2). For a lower form of Ga on O (5+) there is only a rough estimate from PBEsol, by which it would pin the Fermi level later. Around the O vacancy (2+), its 2 nearest In (at first 2.14 Å away) move about 0.15 Å outwards.", "n-type limit: 0.02 eV, counted from the conduction-band bottom into the gap. With the Fermi level there, interstitial O (2−) costs nothing. The mean of this limit and that from DD-RSH-CAM's edge is too near zero to tell whether n-type doping is hindered. This is in the growth that favours n-type doping most, with chemical potentials, counted from the elements at 0 K, of −2.44 eV for Ba, −0.03 eV for In, −0.87 eV for Ga and −3.30 eV for O, in equilibrium with solid Ba₄Ga₂O₇ from the Materials Project, solid Ba₃Ga₄O₉ from the Materials Project and solid BaIn₄ from the Materials Project.", "In that growth, with the Fermi level at the conduction-band bottom, the formation energies, in the order in which the acceptors would pin it, are −0.03 eV for interstitial O (2−), 2.54 eV for O on In (5−), 1.53 eV for the In vacancy (3−), 1.75 eV for the Ga vacancy (3−), 1.27 eV for In on Ga (2−), 1.31 eV for the Ba vacancy (2−), 3.84 eV for O on Ba (4−), 3.95 eV for O on In (4−, spin 1/2), 1.11 eV for In on Ga (−, spin 1/2), 1.42 eV for In on Ba (−), 4.82 eV for O on Ba (3−, spin 1/2), 3.47 eV for the Ga vacancy (2−, spin 1/2), 5.24 eV for O on Ga (3−), 1.84 eV for Ba on In (−), 5.78 eV for O on In (3−), 1.97 eV for interstitial O (−, spin 1/2), 4.09 eV for the In vacancy (2−, spin 1/2), 6.62 eV for Ga on O (3−), 6.74 eV for In on O (3−), 2.40 eV for Ga on Ba (−), 5.21 eV for O on Ba (2−), 5.90 eV for Ga on O (2−, spin 1/2), 6.14 eV for O on Ga (2−, spin 1/2), 7.16 eV for O on In (2−, spin 1/2), 5.51 eV for Ga on O (−), 5.62 eV for In on O (−), 7.89 eV for O on Ga (−) and 8.94 eV for O on In (−). Where a defect costs more at a greater charge, by these energies it never takes that charge with the Fermi level in the gap. For a lower form of In on O (−) there is only a rough estimate from PBEsol, by which it would pin the Fermi level later. Interstitial O (2−) has 2 Ga at 2.03 Å and 4 Ba at 2.85 Å.", "HSE06 often falls short in a gap this wide. DD-RSH-CAM, a hybrid whose exact exchange follows the crystal's screening in r²SCAN, puts the band edges 4.1 eV apart, by our DFT code and without spin–orbit coupling. In oxides that is often 0.5 eV or more too wide. With its edges in place of HSE06's, the same defects would give a p-type limit of 1.12 eV and an n-type limit of 0.42 eV. In our tests on four oxides and nitrides, published n-type limits lay within about 0.2 eV of DD-RSH-CAM's, and three p-type ones between the two hybrids'.", "O on Ba (2+), O on Ba (+), O on Ga (3+), O on Ga (2+), O on In (3+) and O on Ba (−) are left out, since each doesn't hold that charge here, and takes electrons from the valence band or from distant atoms. O on Ga (5−), O on Ga (4−), Ba on O (2−), Ba on O (−), Ga on In (2−), Ga on In (−) and In on O (2−) are left out, since each doesn't hold that charge here, and gives electrons to the conduction band or to distant atoms. Whether a defect holds a charge was tested only in PBEsol or r²SCAN, so a state that is left out might be held with the Fermi level between r²SCAN's band edge and HSE06's. Both limits lie beyond r²SCAN's own band edges, so such a state could pin the Fermi level sooner. A hole or an electron in a wide orbital that is made of a band's own states is taken to move with that band's edge from r²SCAN to HSE06. The formation energies above include that change, which is 1.20 eV for O on In (+), 1.20 eV for O on In (2+, spin 1/2) and 0.60 eV for the In vacancy (2−, spin 1/2).", "The remaining notes are on the crystal's structure and ground state.", "The crystal's relaxation began in space group Ima2 with 18 atoms in the primitive cell, and ended within 0.03 Å of the higher symmetry of space group Imma."]}, "run_times": {"this_property": ["Our DFT code, r²SCAN single point, 2 runs (18 atoms): 20 s (32 k-points) and 43 s (144 k-points) on 4 vCPUs (AMD EPYC).", "Our DFT code, HSE06 single point (18 atoms, 32 k-points): 62 s on 16 vCPUs (AMD EPYC).", "Our DFT code, r²SCAN single point with band energies (18 atoms, 64 k-points, bands at 4 k-points): 27 s on 4 vCPUs (AMD EPYC).", "Our DFT code, r²SCAN DFPT Γ-point phonons, permittivity and Born charges with their ground state (18 atoms, 64 k-points, further k-points of its own for the field's response): 2.1 min on 16 vCPUs (Intel Xeon).", "pydefect, finite-size charge corrections, 219 runs: 2 to 4 s each on 4 vCPUs, summing to 9.4 min.", "Our DFT code, r²SCAN DFPT permittivity and Born charges with their ground state (18 atoms, 64 k-points, further k-points of its own for the field's response): 46 s on 16 vCPUs (Intel Xeon).", "Our DFT code, RPA@r²SCAN dielectric matrix at one q-point with its ground state (18 atoms, 4 k-points, 1,181 empty bands, 150 eV screening cutoff): 39 s on 16 vCPUs (AMD EPYC).", "Our DFT code, DD-RSH-CAM single point (18 atoms, 32 k-points): 95 s on 16 vCPUs (AMD EPYC).", "Its runs, timed or not, include those on the perfect crystal, and any on an element, but not those behind its hull of competing phases."]}}